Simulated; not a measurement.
{"formula": "Ca3Au4Zn7", "space_group": "C2/m", "property": "optical response and colour of a metal", "method": {"name": "r²SCAN", "program": "dft", "known_error": "In our tests on 21 metals, its reflectance near 633 nm missed the measured one by 4 percentage points in the median, but by 19 to 28 in copper, TiN and AuAl₂, and in an earlier test by 38 in VN."}, "notes": ["The spectrum is that of independent particles, without local fields or spin–orbit coupling. The free electrons' damping isn't calculated, but taken as 0.1 eV. The transitions between bands are smeared by 0.1 eV, and their lifetimes, which would smooth peaks and dips, are left out.", "A reflectance is a flat surface's at normal incidence, and the colour is that of its mirror reflection in daylight. They and ε are means over polarisations. The film is free-standing and has that mean ε, and the sunlight is AM1.5G. The sphere is far smaller than the wavelength, and a value for a range is a mean over photon energy.", "r²SCAN puts the filled d bands of Au too high, so any transitions from them begin too low, in a true metal by some tenths of an eV.", "The lowest plasmon is taken as the first energy at which ε₁ rises through zero with an ε₂ under 2, or under 5 if that zero is sharp. The strongest peak of energy loss can lie far higher. Over 8 eV ε₁ often grazes zero, so the plasmon can be many eV wide, and another zero could have counted. Its energy hasn't been tested against measurement."], "structure": {"cell": {"a": 15.809, "b": 4.413, "c": 9.194, "beta": 124.34}, "sites": [["Ca", "2a", 0, 0, 0], ["Ca", "4i", 0.2968, 0, 0.294], ["Au", "4i", 0.1235, 0, 0.8412], ["Au", "4i", 0.3393, 0, 0.7046], ["Zn", "2c", 0, 0, 0.5], ["Zn", "4i", 0.1345, 0, 0.4216], ["Zn", "4i", 0.3297, 0, 0.9802], ["Zn", "4i", 0.499, 0, 0.6849]], "relaxed_in": "r²SCAN", "starting_structure": "a calculated one from the Alexandria database"}, "values": {"unscreened_plasma_energy_of_free_electrons_eV": 4.81, "least_unscreened_plasma_energy_over_polarisations_eV": 4.12, "polarisation_of_plasmon_and_onset": "in the direction in which the crystal conducts best", "lowest_plasmon_eV": 11.08, "interband_onset_eV": null, "reflectance_percent": {"450 nm": 65, "550 nm": 71, "633 nm": 74, "650 nm": 74}, "permittivity_at_633_nm": {"ε1": -16, "ε2": 15}, "interband_ε2": {"0.5 eV": 110, "0.75 eV": 63, "1 eV": 50, "1.25 eV": 33, "1.5 eV": 25, "2 eV": 14, "3 eV": 7.2, "5 eV": 5.1}, "plasmonic_quality_−ε1/ε2_at_633_nm": 1.1, "colour_CIELAB": {"L*": 88, "a*": -1, "b*": 5, "C*": 5}, "sunlight_absorbed_by_an_opaque_piece_percent": 26, "daylight_through_a_10_nm_film_percent": 28, "width_of_hyperbolic_range_eV": 0.0, "absorption_of_a_small_sphere_in_water_um2_per_um3": {"400 to 700 nm": 20, "700 to 1350 nm": 3.2}, "mean_interband_ε2_from_800_to_2500_nm": 51}, "ground_state": {"method": "r²SCAN", "program": "dft", "energy_above_hull_meV_per_atom": 4, "magnetic_order": "none"}, "notes_on_the_results": {"notes": ["The free electrons' plasma energy is 4.81 eV (5.6 along b, 4.6 nearly perpendicular to the bc plane and 4.1 at 4° from c). The plasmon is given for light polarised in the direction in which the crystal conducts best. That polarisation's ε₁ first rises through zero at 4.60 eV, but with an ε₂ of 4.3 that is too damped to count as a plasmon. With such a loss a zero counts only if its width is under a fifth of its energy, and this one's width is more than that energy. The lowest zero that is sharp, or has little loss, is the plasmon at 11.08 eV.", "Up to 8 eV, the mean ε₂ of the transitions between bands has a local peak of 5.1 at 5.1 eV. For light polarised in the direction in which the crystal conducts best, the ε₂ of the transitions between bands is already over 1 at 0.3 eV, the lowest energy that is looked at, so no onset is given. A clear window, in which it stays under 1 just above the plasmon, is looked for only where the plasmon lies under 5 eV.", "At 633 nm, depending on the polarisation, the reflectance runs from 69 to 78%, a contrast of 9 points.", "Between 0.5 and 5 eV, a small sphere of it in water absorbs with its most prominent peak at 4.08 eV, where its cross-section for each volume is 103 μm² per μm³ and ε is −2.7 + 3.7i for the polarisation that absorbs most. The sphere's plasmon needs ε₁ near −3.5 and a small ε₂.", "From 4.60 eV to 4.90 eV, ε₁ is negative for one polarisation and positive for another. But to count as hyperbolic it has to be larger in size than ε₂ in both, and no such range is 0.05 eV wide. Within that stretch it comes nearest at 4.80 eV, where ε is −0.91 + 4.8i at 52° from a and 0.14 + 4.1i at 18° from c."]}, "run_times": {"this_property": ["r²SCAN single point with independent-particle optics (14 atoms, 240 k-points, 120-point k-mesh for the optics, 190 bands, k·p interpolation between the k-points): 74 s on 16 vCPUs (AMD EPYC)."]}}